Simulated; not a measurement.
{"property": "binding energies and charge levels of a defect pair", "host": "zinc-blende GaAs", "formula": "GaAs", "space_group": "F-43m", "defect": "In on a site of Ga next to Te on a site of As", "symbol": "In_Ga–Te_As", "method": "The defects' values and the gaps are calculated by DFT, and not measured. The main ones are the hybrid HSE06's, with r²SCAN's beside them where those were obtained. The program is the DFT code, a plane-wave PAW code, at 420 eV, with one mean-value k-point in each supercell. In every functional the cell is held at r²SCAN's lattice, and the host's sites and the distances between them are r²SCAN's. At each charge r²SCAN relaxed many starts in the small cell (sites, bonds made or broken, spins and random moves), and the best of those in the main cell. HSE06 then relaxed the best few at the charges that might be stable, with further starts where a carrier might settle on one atom. In the main cell the lowest states' energies add r²SCAN's change from that k-point to a 2×2×2 mesh. Charged cells have Kumagai and Oba's correction (Phys. Rev. B 89, 195205), by our own code, with the static permittivity. Band edges are the perfect crystal's in the same functional, a hybrid's from a coarse mesh plus r²SCAN's change to a fine one, and they aren't shifted to the measured gap. As a check of the size, r²SCAN's lowest structures were relaxed again in the large cell. There is no spin–orbit coupling, dispersion term or vibrational energy. Each run's spin is collinear and fixed. Open shells with no net spin were tried only on dangling bonds in a covalent crystal, or where some moments had turned over by themselves. Holes on separate anions were mostly tried only with parallel spins, so their net spin is undecided.", "known_error": "Against 60 measured levels of pairs, most of them in Si and none a deep one in an oxide, this method's HSE06 missed by 0.09 eV on average and by at most 0.42, so close levels or spins may be in the wrong order, and 14 of the 60 came out metastable or at or beyond a band's edge. Against 18 measured binding energies HSE06 missed by 0.21 eV on average and by at most 0.74, nearly always binding too strongly. Other functionals' values weren't checked against measurements. Levels in wide-gap oxides and nitrides are probably less sure, since they move with the share of exact exchange. The large cell moved about 95% of r²SCAN's levels and bindings by 0.09 eV or less, though it tends to move a layered host's further. Searching 61 defects again, with three times the random moves, found a lower state in HSE06 for 5 of them, by 0.2 to 0.5 eV, and at 7 of 183 stable charges.", "definitions": "The two parts are nearest neighbours of their kinds of site, and an interstitial lies beside its partner or on an atom beside it. A binding energy is the separate parts' energy less the pair's, so it's positive where they attract. At a fixed charge the parts share it in the cheapest way that their counted states allow, which may leave a hole (h⁺) or an electron (e⁻) to the crystal. At a given Fermi level each has its own stable charge, and electrons come and go at that level. A neutral defect is the lowest of its neutral state and its charged ones with their carriers given to the crystal, at the band's edge or self-trapped. Each charge has the lowest sites, shape and spin that were found for it, so a level may join states on unlike sites. Levels are thermodynamic. Stable charges, structures and unlabelled values are HSE06's. A level at or just beyond an edge is of a localised state, and may lie inside the real gap, above all where HSE06's is too narrow. Another functional's values are for the same charges, from its own valence band, and may lie outside its own gap. They're left out where no such state was obtained in it, or its lowest isn't counted. A state isn't counted if a carrier has over 30% of its weight spread on the far half of the atoms, so shallow, hydrogen-like levels are missing, and such a donor or acceptor shows as charged across the gap. Nor is one in which the host breaks down at an extreme charge, by joining its anions with more holes than the parts bring or by further atoms leaving their sites, though most that have a milder charge's shape do count, as do most pairs with v_O at +2. Such states weren't searched in full. A state's energy is its cell's less the perfect cell's, with its electrons exchanged at the valence band's top and no reservoir for its atoms. Its nearest atoms are in Å from its middle. An atom's moment is the spin in its share of the cell, which can be a neighbour's dangling bond's. A small v is a vacancy.", "notes_with_values_in_HSE06_unless_they_name_another_method": [], "band_gap_eV": {"HSE06": 1.35, "r2SCAN": 0.96}, "binding_energies": {"at_fixed_charge": [{"reaction": "In_Ga(0) + Te_As(+1) → In_Ga–Te_As(+1)", "binding_eV": {"HSE06": -0.01, "r2SCAN": -0.01, "r2SCAN_in_the_large_cell": -0.01}}], "by_fermi_level_in_HSE06": [{"fermi_level": "the valence band's top", "reaction": "In_Ga(0) + Te_As(+1) → In_Ga–Te_As(+1)", "binding_eV": {"HSE06": -0.01}}, {"fermi_level": "mid-gap", "reaction": "In_Ga(0) + Te_As(+1) → In_Ga–Te_As(+1)", "binding_eV": {"HSE06": -0.01}}, {"fermi_level": "the conduction band's bottom", "reaction": "In_Ga(0) + Te_As(+1) → In_Ga–Te_As(+1)", "binding_eV": {"HSE06": -0.01}}], "between_neutral_defects_in_HSE06": {"binding_eV": {"HSE06": -0.01}, "with_their_carriers_in_the_crystal": ["In_Ga–Te_As(+1)", "Te_As(+1)"]}, "further_apart_in_r2SCAN": {"charge": 1, "about": "Some pairings beyond nearest neighbours, on the nearest pair's kinds of site, each relaxed once at its spin, with no search. A negative energy means that it's bound more strongly.", "pairings": [{"sites_apart_Å": 4.7, "energy_above_the_nearest_pair_eV": {"r2SCAN": -0.01}}]}}, "stable_charges_in_HSE06": [1], "charge_transition_levels": [], "parts_alone": {"In_Ga": {"stable_charges_in_HSE06": [0], "charge_transition_levels": []}, "Te_As": {"stable_charges_in_HSE06": [1], "charge_transition_levels": []}}, "states": [{"method": "HSE06, with r²SCAN's change to the finer mesh in its energy", "charge": 1, "stable_for_fermi_levels_eV": [0.0, 1.35], "net_spin_μB": 0, "structure": "One In lies on a 4-fold site of Ga, with 3 As at 2.57 Å and 1 Te at 2.81 Å. One Te lies on a 4-fold site of As, with 3 Ga at 2.67 Å and 1 In at 2.81 Å. Those two atoms are 2.81 Å apart.", "energy_eV": {"HSE06": -3945.221}, "of_which_Kumagai_Oba_correction_eV": 0.136, "nearest_atoms": ["In -0.81 0.81 0.81", "Te 0.81 -0.81 -0.81", "As 0.84 2.20 2.20", "As -2.20 -0.84 2.20", "As -2.20 2.20 -0.85", "Ga 2.31 -2.31 0.81", "Ga 2.31 0.81 -2.31", "Ga -0.81 -2.31 -2.31"]}], "search": {"charges_tried": [-1, 0, 1, 2, 3], "r2SCAN_relaxations_in_the_small_cell": 191, "r2SCAN_relaxations_in_the_main_cell": 10, "HSE06_relaxations": 1}, "host_crystal": {"lattice": "relaxed in r²SCAN", "primitive_cell_Å": ["2.8335 -2.8335 0.0000", "-2.8335 0.0000 -2.8333", "2.8335 2.8335 0.0000"], "atoms_Å": ["Ga 0.0000 0.0000 0.0000", "As 1.4167 -1.4167 -1.4167"], "static_permittivity_in_r2SCAN_xx_yy_zz": [13.6, 13.6, 13.6], "supercells": {"small": {"atoms": 64, "nearest_image_Å": 11.3}, "main": {"atoms": 216, "nearest_image_Å": 17.0, "matrix": [[3, 6, 3], [3, 0, 3], [3, 0, -3]], "k_point": [0.23, -0.23, -0.25]}, "large": {"atoms": 440, "nearest_image_Å": 23.7}}}, "run_times": ["search of many r²SCAN relaxations, four at a time, in the small cell, 8 runs (64 atoms): 706 to 2,074 s each on 16 vCPUs (AMD EPYC).", "r²SCAN relaxation, in the main cell: 72 s on 32 vCPUs (AMD EPYC).", "r²SCAN relaxation, in the main cell, 11 runs: 7 to 18 s each on one H100.", "HSE06 band edges, in the primitive cell (2 atoms): 15 s on 32 vCPUs (AMD EPYC).", "r²SCAN band edges, in the primitive cell, 2 runs (2 atoms): 6 to 25 s each on 32 vCPUs (AMD EPYC).", "HSE06 relaxation, in the main cell, 2 runs: 16 to 20 s each on one H100.", "r²SCAN single point, in the main cell on 2×2×2 k-points: 273 s on 32 vCPUs (AMD EPYC).", "r²SCAN single point, in the main cell on 2×2×2 k-points, 5 runs: 11 to 12 s each on one H100.", "r²SCAN single point, in the main cell: 5 s on one H100.", "r²SCAN relaxation, in the large cell, 2 runs: 14 to 19 s each on one H100."]}